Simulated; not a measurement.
{"formula": "Zr6O11", "space_group": "Pmm2", "property": "surface energy and band edges", "of": {"face": "(0 1 1)", "terminations": ["half a plane of O, with O at 0.44 Å and 2 Zr at 0.80 Å beneath it as cut", "half a plane of O, with O at 0.14 Å, 2 Zr at 0.37 Å, O at 0.59 Å, O at 0.73 Å, O at 1.19 Å, O at 1.30 Å, 2 Zr at 1.54 Å, O at 1.78 Å, O at 1.89 Å, O at 2.36 Å and O at 2.48 Å beneath it as cut"]}, "method": {"name": "r²SCAN on a slab", "program": "dft"}, "notes": ["The cut leaves half of one plane on each side, and a face that ends in a whole plane can have very different values.", "The cut breaks 20.9 Zr–O (2.04 to 2.43 Å) bonds per nm², for the two new faces together.", "The slab's two sides differ, so its energy and stress are their means, and any pair of numbers is in the order of the terminations.", "The slab is bare and stoichiometric. A learned potential (PET-OMat) chose its cut."], "caution": "Some of these results are doubtful; see the notes after them.", "values": {"mean_surface_energy_J_per_m2": null, "ionisation_energy_eV": null, "electron_affinity_eV": null}, "structure": {"cell": {"a": 3.587, "b": 3.604, "c": 15.612}, "sites": [["Zr", "1a", 0, 0, 0], ["Zr", "1a", 0, 0, 0.3313], ["Zr", "1a", 0, 0, 0.6645], ["Zr", "1d", 0.5, 0.5, 0.1665], ["Zr", "1d", 0.5, 0.5, 0.4969], ["Zr", "1d", 0.5, 0.5, 0.8319], ["O", "1b", 0, 0.5, 0.0655], ["O", "1b", 0, 0.5, 0.2337], ["O", "1b", 0, 0.5, 0.3972], ["O", "1b", 0, 0.5, 0.5641], ["O", "1b", 0, 0.5, 0.7311], ["O", "1b", 0, 0.5, 0.8984], ["O", "1c", 0.5, 0, 0.1046], ["O", "1c", 0.5, 0, 0.4311], ["O", "1c", 0.5, 0, 0.5989], ["O", "1c", 0.5, 0, 0.7669], ["O", "1c", 0.5, 0, 0.9351]], "relaxed_in": "r²SCAN", "starting_structure": "a calculated one from the Alexandria database", "slab": {"atoms": 170, "thickness_A": 17.6, "surface_cell": {"a": 7.17, "b": 16.02, "gamma": 90.0}}}, "ground_state": {"method": "r²SCAN", "program": "dft", "energy_above_hull_meV_per_atom": 82, "magnetic_order": "none"}, "notes_on_the_results": {"notes": ["As cut, the slab seems to have an electric field inside, from a polar cut or from charge that passes between its sides, and it wasn't relaxed. Another termination of this face needn't have one. Such a field tilts a slab's levels, and makes its energy depend on its thickness. So its figures are unreliable, and none is given as a value.", "The remaining notes are on the crystal's structure and ground state.", "Learned potentials relaxed some other structures of this formula and put them higher, and DFT didn't calculate them, so one may still be lower.", "At its size, the gap in r²SCAN is typically 20 to 40% too narrow, by our tests, and can be under half the real one."], "on_the_method": {"known_error": "None applies, since it gives no value."}}, "run_times": {"this_property": ["The learned potential PET-OMat, first guess at the structure, which DFT may not use (17 atoms): 10 s on 4 vCPUs (AMD EPYC).", "The learned potential PET-OMat, screening and relaxations of candidate slabs, 5 runs (at most 128 atoms): from 70 s (1 face) to 5.3 min (13 faces) on 16 vCPUs, summing to 13 min.", "r²SCAN single point, 23 runs: from 14 s (51 atoms, 10 k-points, cell with vacuum) to 13 min (170 atoms, 32 k-points, cell with vacuum) on 16 vCPUs (AMD EPYC), summing to 35 min.", "r²SCAN single point, 4 runs: from 25 s to 31 s (both of those: 17 atoms, 160 k-points) on 4 vCPUs (AMD EPYC), summing to 1.9 min.", "r²SCAN single point, 2 runs: 20 s (17 atoms, 192 k-points) and 70 s (34 atoms, 80 k-points) on 4 vCPUs (AMD EPYC).", "r²SCAN relaxation in a fixed cell, 8 runs (14 k-points, cell with vacuum): from 29 s (51 atoms, 7 steps) to 4.0 min (85 atoms, 10 steps) on 16 vCPUs (AMD EPYC), summing to 16 min.", "r²SCAN single point with band energies, 4 runs (85 atoms, 16 k-points, cell with vacuum): from 1.8 min to 2.1 min (both of those: bands at 21 k-points) on 16 vCPUs (AMD EPYC), summing to 8.0 min.", "r²SCAN single point with band energies (17 atoms, 98 k-points, bands at 1 k-point): 15 s on 4 vCPUs (AMD EPYC).", "HSE06 single point with band energies (17 atoms, 98 k-points, bands at 6 k-points): 49 s on 16 vCPUs (AMD EPYC).", "HSE06 single point, 4 runs (51 atoms, cell with vacuum): from 62 s (5 k-points) to 3.2 min (10 k-points) on 16 vCPUs, summing to 8.0 min.", "Together these used 22 vCPU-hours.", "These runs were for 6 cuts of its faces together."]}}